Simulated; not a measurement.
{"formula": "HfCo6As4", "space_group": "P-6m2", "property": "altermagnetism and spin splitting", "method": {"name": "r²SCAN", "program": "dft", "known_error": "Its classing of a given order agreed with a second analysis for all 137 antiferromagnets in our tests, so it is as sure as the calculated order and structure."}, "notes": ["The values leave out spin–orbit coupling.", "The remaining notes are on the crystal's structure and ground state.", "r²SCAN puts the magnetic metals Cr, Fe and Co too low in energy beside many of their compounds, so one that has been made can seem unstable, most of all where that element is among its competing phases.", "r²SCAN can give a metal moments that are too large, or that the real one lacks, and can choose the wrong order."], "caution": "The crystal's structure or ground state is in some doubt; see the notes after the results.", "values": {"is_altermagnet": false, "largest_spin_moment_within_a_sphere_μB": 1.02}, "structure": {"cell": {"a": 6.758, "c": 3.597}, "sites": [["Hf", "1a", 0, 0, 0], ["Co", "3j", 0.5331, 0.4669, 0], ["Co", "3k", 0.1991, 0.8009, 0.5], ["As", "1c", "1/3", "2/3", 0], ["As", "3k", 0.8135, 0.1865, 0.5]], "relaxed_in": "r²SCAN", "starting_structure": "a calculated one from the Alexandria database"}, "ground_state": {"method": "r²SCAN", "program": "dft", "energy_above_hull_meV_per_atom": 75, "magnetic_order": "antiferromagnetic", "kind_of_order_is_decided_in_this_method": false}, "notes_on_the_results": {"notes": ["In the calculated order, spins are opposed in 2/3 of the Co1–Co1 pairs at 2.71 Å and in none of the Co2–Co2 pairs at 2.72 Å. An element's sites are numbered as they come in the structure. The real crystal's pattern can be another.", "It isn't an altermagnet, since a translation takes one spin's atoms to the other's, which makes the two spins' bands the same at every k-point. None of the orders that were searched is one.", "The remaining notes are on the crystal's structure and ground state.", "The magnetic order is undecided, since the lowest states are too close to rank with confidence.", "In its magnetic order, a distortion shifts atoms by up to 0.02 Å, which is averaged out in the structure that is given."]}}